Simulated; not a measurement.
{"formula": "Cs2Ni3VF12", "space_group": "R-3m", "property": "magnetic ground state among collinear orders", "method": {"name": "r²SCAN+U (U = 2.4 eV on Ni and 1 eV on V)", "program": "dft", "known_error": "On oxides and halides with a U in our tests, it told rightly whether a magnet has a net moment or is an antiferromagnet in 158 of 184, missed measured ordered moments by 0.3 μB on average, and gave an order to 10 of 11 that really have none. Its competing phases and elements may have used any of our builds. Put on one zero, their energies agreed within 0.13 meV per atom in nine of ten, but about one magnetic run in fifty ended in another state."}, "notes": ["The moments are spins alone, and a site's is that within a sphere whose radius is about 0.4 of its atom's shortest bond.", "A label such as F2 counts that element's sites, in the structure's order.", "In our tests on five chlorides and bromides, the gap in r²SCAN with a U was up to 1.5 eV too narrow. We have tested no fluoride, whose gap may be several eV too narrow."], "caution": "Some of these results are doubtful; see the notes after them.", "values": {"magnetic_order": "ferrimagnetic", "kind_of_order_is_decided_in_this_method": false, "net_moment_μB_per_formula_unit": 3.0, "magnetisation_T": 0.13, "site_moments_μB": {"Ni": [1.74, -1.74], "V": 0.81, "F2": [0.06, 0.0]}, "list_of_orders": [{"order": "the ground state's order (spins opposed in 2/3 of the Ni–Ni pairs at 3.64 Å, 1/3 of the Ni–V pairs at 3.67 Å and 2/3 of the Ni–Ni pairs at 6.31 Å)", "energy_meV_per_magnetic_atom": -8.4}, {"order": "spins opposed in 2/3 of the Ni–Ni pairs at 3.64 Å, 2/3 of the Ni–V pairs at 3.67 Å and 1/3 of the Ni–Ni pairs at 6.31 Å", "energy_meV_per_magnetic_atom": -8.1}, {"order": "spins opposed in 2/3 of the Ni–Ni pairs at 3.64 Å, 2/3 of the Ni–V pairs at 3.67 Å and 2/3 of the Ni–Ni pairs at 6.31 Å", "energy_meV_per_magnetic_atom": -8.1}, {"order": "Ni opposed to V (spins opposed in none of the Ni–Ni pairs at 3.64 Å, all of the Ni–V pairs at 3.67 Å and none of the Ni–Ni pairs at 6.31 Å)", "energy_meV_per_magnetic_atom": -0.8}, {"order": "parallel spins", "energy_meV_per_magnetic_atom": 0}]}, "structure": {"cell": {"a": 7.285, "c": 18.053}, "sites": [["Cs", "6c", 0, 0, 0.3851], ["Ni", "9d", 0.5, 0, 0.5], ["V", "3a", 0, 0, 0], ["F", "18h", 0.1218, 0.8782, 0.9435], ["F", "18h", 0.1304, 0.8696, 0.1922]], "relaxed_in": "r²SCAN+U (U = 2.4 eV on Ni and 1 eV on V)", "starting_structure": "a calculated one from the Alexandria database"}, "ground_state": {"method": "r²SCAN+U", "program": "dft", "energy_above_hull_meV_per_atom": 33}, "notes_on_the_results": {"notes": ["By their coarse meshes of k-points, the list's energies can be several meV off.", "The magnetic order is undecided, since the lowest states are too close to rank with confidence. One of them has a net moment of 1.0 μB per formula unit, and the values are for another. Spins are opposed in 2/3 of the Ni–Ni pairs at 3.64 Å and in 1/3 of the Ni–V pairs at 3.67 Å.", "This is the lowest state found from ten collinear starts. The list's distances and energies, per Ni or V atom, are from rougher runs with fewer k-points, on the structure relaxed from parallel spins. With the two compared states relaxed and with the full k-points, this state lies 9.9 meV per Ni or V atom below parallel spins. The list leaves out further states, from −7.7 up.", "The electrons with a U may settle in several states, and this is the lowest that a search found in this cell. The orbitals with a U have less symmetry than the starting structure, and the atoms were free to follow."]}}